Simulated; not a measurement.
{"property": "core-level binding energies and their shifts (XPS)", "surface": "amorphous SiO₂ with 4.1 Si–CH₃ per nm²", "species": "N (nitrogen atom), after a reaction on the surface. It has become CH3N (with CH3 from the slab, bonded to the surface's Si). Within the slab 1 Si–C and 1 C–H bonds opened.", "structure_from": "r²SCAN+rVV10 in our DFT code relaxed it, after a search with a learned potential. That search was for the whole adsorbate and met this product on the way, so other products may lie lower, and the barrier to it wasn't calculated. In that functional it lies at -3.63 eV from the clean slab and the free adsorbate.", "series": ["Core levels of the products of the adsorption of single atoms on amorphous SiO₂ with 4.1 Si–CH₃ per nm², changing the element", "Core levels of the products of the adsorption of NHx on amorphous SiO₂ with 4.1 Si–CH₃ per nm², changing the number of H", "Core levels of the products of the adsorption of N on the metals, nitrides and oxides that meet in selective deposition, changing the surface", "Core levels of the products of the adsorption of N on amorphous SiO₂, changing how the surface is ended"], "slab": "The slab was cut from a glass that the learned potential PET-MAD-S 1.6 quenched from the melt, and that r²SCAN+rVV10 relaxed to zero stress. Its lower part is held, and the cut bonds there are capped with H or OH. That potential chose which silanols to condense, and annealed the top, and r²SCAN+rVV10 then chose among several forms. CH₃ took the place of every silanol's OH, and one Si bears two. Here its cell has 54 O, 29 Si, 24 H, 6 C and N in all, on 1.45 nm², which makes 0.69 of the added species per nm². This is one patch of 1.5 nm² of one glass, whose sites differ from each other and from other patches'. It has strained small rings, and hollows about 5 Å deep. Its CH₃ are crowded, so taking one off can also release strain.", "definition": "A binding energy is the energy that takes one electron out of that atom's core shell, with the other electrons relaxed and the nuclei held, as in the main line of an X-ray photoelectron spectrum (XPS). It counts from the clean face's vacuum level, with the substrate's own lines held where they are on the clean face, as spectra are aligned in practice. A measured spectrum counts from the sample's Fermi level, and so lies several eV lower, so it's the distances between the lines here, the substrate's included, that compare with one. A shift is this line less the other, so that a positive one is a higher binding energy. Its initial-state part is the change in the depth of the shell's Kohn–Sham level without a hole, and its final-state part is the rest, which is negative where the hole is better screened. Satellites, multiplets and vibrations are left out.", "method": "Plane-wave PAW DFT in VASP 6.6.1, in r²SCAN, HSE06 and PBEsol, all on that one structure, with a cutoff of 450 eV, real-space projectors, Gaussian smearing of 0.05 eV, the Γ point, and the Coulomb kernel cut off across the vacuum. The PAW files are O, Si_GW, H, C and N_GW. Each energy is the difference of two self-consistent total energies, with and without the hole (ΔSCF). The hole is spherical and has no spin, and the rest of the core is frozen. The runs are spin-polarised, with the total moment held at 1 μB. The electron leaves the slab. Our own classical correction turns the thin slab, with a hole in every cell, into a thick solid with one hole. It treats the hole as a charge in a layered dielectric (after Komsa and Pasquarello, Phys. Rev. Lett. 110, 095505, 2013), whose permittivity is the slab's own answer to a field in r²SCAN. With a hole the bands' fillings are held, with few or no empty bands, so VASP's warnings of too few bands and of their order are expected. The energy is minimised until a step gains under 3 meV, or for at most 21 steps (twice, if those still gain over 30), in PBEsol from the ground state's orbitals, and then in each other functional from the last one's. That aims at the state which grows out of the ground state, though where the hole pulls an empty level down, electrons can drift into it. Charges are Bader's, from critic2, and count the hole's own. They're only a rough guide to a shift, since a hole makes its atom's basin swell, and the border between two atoms of one element moves easily. So a species' gain of Bader electrons overstates what the hole draws from the slab, most of all where its atom is bonded to the surface. A bond here is a distance within about 0.4 Å of the sum of two covalent radii.", "scale": "The calculation gives only differences, so each functional is made to match one measured line of each element, which no shift depends on: N 1s at 405.52 eV in NH3 gas (as given by Jana and Herbert, 2023); Si 2p3/2 at 107.1 eV in SiH4 gas (our estimate from the 107.3 eV that Ozaki et al., 2016 give for Si 2p, which we take for the doublet's centre); C 1s at 290.84 eV in CH4 gas (as given by Wang and Chong, 2025); O 1s at 539.9 eV in H2O gas (as given by Ozaki et al., 2016).", "known_errors": "Our lab check was on OH, water and small molecules on oxides, half of them on TiO₂. r²SCAN missed 14 measured shifts between two lines of one element in one sample by 0.30 eV on average, or 11% of their mean size (HSE06 by 0.31 eV and PBEsol by 0.29 eV), and by 1.1 at most, and had the right sign in 14 of the 14 of 0.2 eV or more. It missed 4 distances between lines of unlike elements by 0.34 eV on average, or 0.16% (HSE06 by 0.26 eV and PBEsol by 0.53 eV), and by 0.5 at most. That met our own marks. It had no case like this one, with such a species on this sort of substrate, so these values' errors may be larger. On the molecules by which we chose the PAW files, r²SCAN's shifts differed on average from those of all-electron PySCF, whose whole core relaxes, by 0.04 eV for N (1%; 8 molecules; 0.02 eV in the final-state part alone), 0.18 eV for Si (7%; 6 molecules; 0.11 eV in the final-state part alone), 0.05 eV for C (1%; 10 molecules; 0.03 eV in the final-state part alone) and 0.03 eV for O (2%; 8 molecules; 0.05 eV in the final-state part alone). In tests on a few insulators and semiconductors, a line moved by 0.03 eV on average and 0.16 at most with the holes twice as far apart, at the same coverage (21 holes, in PBEsol); by 0.03 eV on average and 0.10 at most with a thicker slab (9 holes, in PBEsol); by 0.01 eV on average and 0.08 at most with a finer k-mesh (15 holes, in PBEsol); by 0.03 eV on average and 0.13 at most with a cutoff of 600 eV and exact projectors (9 holes, in r²SCAN). Between our thin slabs of one compound, the distance of the substrate's own lines from each other varies by up to about 0.4 eV (0.7 in SrTiO₃). No shift of a surface species from a free molecule was checked against measurements, and such a one also has the error of the face's vacuum level. The lines are for this coverage, and include the field of the species in the other cells. In three PBEsol tests outside metals, a quarter of the coverage moved a line by 0.14 to 0.37 eV, or 14 to 27% of the species' change to the vacuum level. A line also depends on its structure: bonds 0.02 Å shorter moved one molecule's Hf 4f by 0.22 eV.", "substrate": {"about": "Its own lines are of a hole on one atom near the clean slab's middle, which is only 5 Å under its outermost atoms, moved by their initial-state shifts to the mean of that element's atoms there.", "binding_energy_eV": {"Si 2p3/2": {"r²SCAN": 108.09, "HSE06": 108.1, "PBEsol": 107.83}, "O 1s": {"r²SCAN": 537.34, "HSE06": 537.28, "PBEsol": 537.31}}, "standard_deviation_of_those_atoms'_levels_in_r²SCAN_eV": {"Si": 0.22, "O": 0.18}, "electronic_permittivity_in_the_slab's_middle_in_r²SCAN": 2.3, "change_of_the_vacuum_level_from_the_clean_face's_in_r²SCAN_eV": 0.15}, "lines": [{"line": "N 1s", "atom": "N1", "which_is": "N in NH, bonded to H, and to C and Si of the surface", "atoms_like_it_with_itself": 1, "bond_lengths_ang": {"H": [1.01], "surface C": [1.39], "surface Si": [1.71]}, "height_over_the_clean_face's_outermost_heavy_atom_ang": -0.5, "binding_energy_eV": {"r²SCAN": 404.17, "HSE06": 404.2, "PBEsol": 404.28}, "shifts": [{"from": "free NH3's N bonded to 3 H", "eV": {"r²SCAN": -1.35, "HSE06": -1.32, "PBEsol": -1.24}, "initial-state_part_in_r²SCAN_eV": 0.72, "final-state_part_in_r²SCAN_eV": -2.07}], "in_r²SCAN": {"bader_charge_without_and_with_the_hole_e": [-1.62, -1.39], "species'_gain_of_bader_electrons_with_the_hole": 0.49, "moment_without_and_with_the_hole_muB": [0.11, 0.06], "correction_for_the_hole's_images_already_included_eV": 2.33}}, {"line": "Si 2p3/2", "atom": "Si2", "which_is": "surface Si bonded to 3 O, and to N of the species", "atoms_like_it_with_itself": 1, "bond_lengths_ang": {"O": [1.62, 1.64, 1.66], "species N": [1.71]}, "height_over_the_clean_face's_outermost_heavy_atom_ang": -1.5, "binding_energy_eV": {"r²SCAN": 107.69, "HSE06": 107.73, "PBEsol": 107.48}, "shifts": [{"from": "the substrate's own line", "eV": {"r²SCAN": -0.4, "HSE06": -0.37, "PBEsol": -0.35}, "initial-state_part_in_r²SCAN_eV": -0.38, "final-state_part_in_r²SCAN_eV": -0.02}], "in_r²SCAN": {"bader_charge_without_and_with_the_hole_e": [3.18, 3.34], "correction_for_the_hole's_images_already_included_eV": 2.23}}, {"line": "C 1s", "atom": "C3", "which_is": "surface C bonded to 2 H, and to N of the species", "atoms_like_it_with_itself": 1, "bond_lengths_ang": {"H": [1.08, 1.08], "species N": [1.39]}, "height_over_the_clean_face's_outermost_heavy_atom_ang": 0.9, "doubt": "The atom has a moment, so its measured line is split by the hole's spin, and this is only about the mean of those parts.", "binding_energy_eV": {"r²SCAN": 290.2, "HSE06": 290.21, "PBEsol": 290.06}, "in_r²SCAN": {"bader_charge_without_and_with_the_hole_e": [0.34, -0.57], "moment_without_and_with_the_hole_muB": [0.41, 0.34], "correction_for_the_hole's_images_already_included_eV": 2.4}}], "agreement_of_the_functionals": {"shifts_whose_sign_they_agree_on": 2, "shifts_whose_sign_they_disagree_on": 0, "their_mean_span": "0.08 eV, or 9% of the shifts' mean size"}, "clean_face's_top_atoms'_binding_energies_in_r²SCAN_eV": ["C bonded to 3 H and Si, 0.7 Å deep: 289.31", "Si bonded to 3 O and C, 1.6 Å deep: 107.43", "Si bonded to 2 O and 2 C, 1.8 Å deep: 106.66", "Si bonded to 4 O, 2.1 Å deep: 108.08"], "structure": {"about": "In Å, with z along the outward normal. The atoms with lines are numbered, and the rest of the species and the slab's nearest atoms follow.", "cell_ang": [[12.048, 0.0, 0.0], [-0.184, 12.041, 0.0], [0.0, 0.0, 22.0]], "atoms": ["N1 0.00 0.00 0.00", "Si2 -0.62 1.20 -1.06", "C3 0.20 0.17 1.37", "H 0.05 -0.95 -0.32", "H 0.62 -0.65 1.93", "H 0.24 1.17 1.75", "O -2.20 1.50 -1.03", "O 0.16 2.57 -0.62", "O -0.23 0.74 -2.60", "H -1.55 -1.16 -1.85", "H -2.18 -1.48 -0.22", "C -2.46 -1.23 -1.24", "Si 1.28 3.08 -1.67", "Si -3.37 0.38 -1.37", "Si 1.28 0.68 -3.20", "H -0.75 -3.67 0.50", "O 2.06 1.73 -2.21", "O 0.45 3.90 -2.79", "O 1.76 -0.88 -3.31", "H -3.03 -2.03 -1.68"]}, "run_times": ["the ground state of a slab in VASP, in PBEsol and then r²SCAN and then HSE06, with its answer to a field (114 atoms): 1,661 s on 16 vCPUs (Intel Xeon).", "a core hole of a slab in VASP, in PBEsol and then r²SCAN and then HSE06, 3 runs (114 atoms): 669 to 856 s each on 16 vCPUs (Intel Xeon)."]}